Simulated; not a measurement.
{"formula": "Cs2PtI4Br2", "space_group": "I4/mmm", "property": "relaxed structure and formation energy", "method": {"name": "r²SCAN+rVV10", "program": "our DFT code"}, "notes": ["A learned potential took the relaxation's first steps, and DFT finished it. No distortion of lower symmetry was looked for, except any that an order of spins or orbitals brings, so the crystal may be unstable against one.", "The values with spin–orbit coupling rest on a further run, with no atom moved. All the others leave it out. In our tests on six compounds, our DFT code and VASP differed by 0.01 eV per atom on average in the coupling's effect on the formation energy.", "The hull is built from a list of measured and predicted phases of these elements, in the same method. Most of those were relaxed by a learned potential and then loosely by DFT, which in a few left the potential's cell as it was.", "In our tests the cohesive energies of 22 transition metals missed by 0.4 eV per atom on average, and a compound carries its elements' errors in proportion.", "The formation energy is relative to bcc Cs, fcc Pt, solid I₂ and solid Br₂.", "Our list of phases has no other structure of this formula, so none was compared."], "caution": "Some of these results are doubtful; see the notes after them.", "structure": {"cell": {"a": 7.841, "c": 11.176}, "sites": [["Cs", "4d", 0, 0.5, 0.25], ["Pt", "2a", 0, 0, 0], ["I", "8h", 0.2425, 0.2425, 0], ["Br", "4e", 0, 0, 0.2239]], "relaxed_in": "r²SCAN+rVV10", "before_relaxation": {"source": "a calculated one from the Alexandria database", "space_group": "I4/mmm", "cell": {"a": 8.105, "c": 11.709}, "sites": [["Cs", "4d", 0, 0.5, 0.25], ["Pt", "2a", 0, 0, 0], ["I", "8h", 0.2365, 0.2365, 0], ["Br", "4e", 0, 0, 0.2154]]}}, "values": {"formation_energy_eV_per_atom": -1.05, "energy_above_hull_meV_per_atom": 9, "cohesive_energy_eV_per_atom": 2.88, "band_gap_eV": 0.47, "gap_is_direct": false, "least_direct_gap_eV": 0.55, "density_g_per_cm3": 5.45, "volume_Å3_per_atom": 38.17, "magnetic_order": "none", "formation_energy_with_spin_orbit_eV_per_atom": -1.039, "band_gap_with_spin_orbit_eV": 0.43, "least_direct_gap_with_spin_orbit_eV": 0.62, "dimensions_of_bonding": 3, "is_polar": false, "nearest_neighbours_Å": {"Pt–Br": 2.5, "Pt–I": 2.69, "Cs–Br": 3.93}, "neighbours": {"Cs": "4 Br at 3.93 Å and 8 I at 3.94 Å [CsBr₄I₈ cuboctahedron]", "Pt": "2 Br at 2.50 Å and 4 I at 2.69 Å [PtBr₂I₄ octahedron]", "I": "1 Pt at 2.69 Å and 4 Cs at 3.94 Å", "Br": "1 Pt at 2.50 Å and 4 Cs at 3.93 Å"}, "lowest_mixture_of_other_formulas": [{"formula": "Cs2PtI6", "space_group": "Fm-3m", "share_of_atoms": 0.667, "formation_energy_eV_per_atom": -0.971, "structure_is_from": "the Materials Project"}, {"formula": "Cs2PtBr6", "space_group": "Fm-3m", "share_of_atoms": 0.333, "formation_energy_eV_per_atom": -1.235, "structure_is_from": "the Materials Project"}], "energy_above_that_mixture_meV_per_atom": 9}, "notes_on_the_results": {"notes": ["With a gap as narrow as this crystal's, r²SCAN+rVV10 can put the wrong valley lowest, as it does in Ge.", "No moments survive from a start with parallel spins.", "The band gap is indirect, from Γ to the zone-boundary point k = (0.5, 0.5, 0). The least direct gap lies at the zone-boundary point k = (0, 0, 1). Here k is in the reciprocal axes of the conventional cell.", "Spin–orbit coupling changes the gap by at most a third, and on average narrows the direct gaps by under a third of the least one, so the bands are taken not to be inverted by it.", "In r²SCAN+rVV10, a gap as narrow as this crystal's is often half the real one, or less."], "on_the_method": {"known_error": "On compounds with a large volume per atom in our tests, it missed measured formation enthalpies by 0.06 eV per atom and volumes by 1.7% on average. Its competing phases and elements may have used any of our builds. Put on one zero, their energies agreed within 0.13 meV per atom in nine of ten, but about one magnetic run in fifty ended in another state."}}, "run_times": {"relaxation_and_ground_state": ["The learned potential PET-MAD, first guess at the structure, which DFT may not use (9 atoms): 12 s on 4 vCPUs (Intel Xeon).", "Our DFT code, r²SCAN+rVV10 single point, 3 runs (9 atoms): from 15 s (75 k-points) to 21 s (3×3×3 k-mesh, spin-polarised) on 4 vCPUs (Intel Xeon), summing to 56 s.", "Our DFT code, r²SCAN+rVV10 relaxation, 2 runs (9 atoms): 7 s (75 k-points, 6 steps) and 7 s (5×5×5 k-mesh, 2 steps) on 16 vCPUs (AMD EPYC).", "Our DFT code, r²SCAN+rVV10 single point with band energies (9 atoms, 75 k-points, bands at 60 k-points): 6 s on 16 vCPUs (AMD EPYC).", "Our DFT code, r²SCAN+rVV10 single point with band energies, 2 runs (9 atoms, 75 k-points): 18 s (bands at 10 k-points) and 20 s (bands at 23 k-points) on 4 vCPUs (Intel Xeon).", "Our DFT code, r²SCAN+rVV10+SOC single point with band energies, 2 runs (9 atoms, 75 k-points): 9 s (bands at 8 k-points) and 9 s (with a search for the band edges over many further k-points) on 16 vCPUs (AMD EPYC).", "Together these used 17 vCPU-minutes."]}}